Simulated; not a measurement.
{"formula": "Sr6TiO8", "space_group": "Fm-3m", "property": "point defect", "of": {"defect": "interstitial H"}, "method": {"name": "r²SCAN supercell at one k-point, searched from several starting structures in PBEsol, corrected for its size, and set against HSE06's band edges", "program": "VASP 6.6.1, with our DFT code for the band edges and the permittivity, and pydefect 0.10.1 for the correction", "known_error": "Hydrogen's levels were 0.07 eV from measured ones on average in eight semiconductors, though in wide gaps it came out deep where a shallow state is also seen; formation energies were 0.5 eV off for Schottky and Frenkel pairs, nearly all in halides, and a like calculation of neutral oxygen vacancies was 0.8 eV off."}, "notes": ["Charges from +1 to −1 were calculated, in a supercell of 60 atoms whose images lie 10.0 Å apart. There, at one mean-value k-point, away from Γ, VASP relaxed twelve defect structures with PBEsol, and then, with r²SCAN, the best at each charge that the defect held. A relaxation stops, often at its first step in the second functional, once it is predicted to gain under 4 meV more in the first or 8 meV in the second, and that gain is counted. One that runs out of steps may have up to 50 meV left. The size correction (after Kumagai and Oba) uses a static permittivity of 21.", "Only its likeliest places were calculated, so a lower one may have been missed. Only the nearest neighbours are listed, so longer bonds may be left out. In such a compound of Ti, HSE06's gap may be too wide as well as too narrow, and the levels' depths err with it. The edges' error also passes into the formation energies of charged states, and of those with a shallow or localised carrier.", "The remaining notes are on the crystal's structure and ground state.", "In a wide-gap oxide of Ti, V, Nb, Ta, Mo or W, the gap in r²SCAN is typically 0 to 15% below the measured edge of absorption, by our tests."], "values": {"host_band_gap_eV": 4.75, "stable_charges": [1, -1], "transition_levels": [{"charges": "+1/-1", "above_valence_band_eV": 3.54, "below_conduction_band_eV": 1.21}], "formation_energy_with_fermi_level_at_valence_band_top_eV": {"+1": -2.42, "-1": 4.65}, "formation_energy_with_fermi_level_in_mid_gap_eV": -0.05, "growth_for_these_energies": {"favours_the_defect": "most", "chemical_potentials_from_elements_at_0_K_eV": {"H": -0.71}, "in_equilibrium_with": ["H₂ gas at 1000 K and 1 bar"]}}, "structure": {"cell": {"a": 10.024}, "sites": [["Sr", "24d", 0, 0.25, 0.25], ["Ti", "4a", 0, 0, 0], ["O", "8c", 0.25, 0.25, 0.25], ["O", "24e", 0.203, 0, 0]], "relaxed_in": "r²SCAN", "starting_structure": "a guess, made by putting other elements into a structure that a learned potential had relaxed, and scaling its cell"}, "ground_state": {"method": "r²SCAN", "program": "our DFT code", "energy_above_hull_meV_per_atom": 74, "magnetic_order": "none"}, "notes_on_the_results": {"notes": ["Aligned by the mean electrostatic potential, HSE06's valence-band top lies 0.73 eV below r²SCAN's, and its conduction-band bottom 0.30 eV above r²SCAN's, whose gap is 3.71 eV with the supercell's settings. Unless it is said below, a deep level stays put while those edges move, so its depth changes by that edge's shift.", "The level (+1/−1) takes more than one electron at once (negative U), and there the charge 0 lies 0.16 eV higher with its electron self-trapped (and its self-interaction taken out).", "At a charge of +1, it has 1 O at 0.96 Å, and one O atom has moved 1.1 Å towards it. At a charge of −1, it has 3 Sr at 2.45 Å and 3 O at 2.65 Å.", "The following capture's numbers are only for information, and aren't settled, since one of its two states is never stable. At a charge of 0 the defect can capture a hole from the valence-band top, which frees 3.70 eV. The atoms then move, by 1.6 amu^½ Å in mass-weighted distance, and give 1.14 eV to phonons, so the emission peaks at 2.55 eV. Of that relaxation, 0.42 eV is the correction for the cell's size, mostly for the ions' polarisation beyond it. The motion and its forces are only those within the cell. By the forces that set off that motion, the phonons' mean energy is 57 meV, and so the Huang–Rhys factor is 20. That makes the band 0.60 eV wide at half its height in the cold, and 0.67 eV at 300 K. The two states' parabolas cross 1.4 eV up, which is the classical barrier to capture without light. Any error in HSE06's gap passes into these energies. This capture is at the level (+1/0), 3.70 eV above the valence-band top and 1.05 eV below the conduction-band bottom. That isn't among the levels above, since the state at a charge of 0 misses being stable by 0.16 eV where it comes nearest. In that state the electron traps itself. 86% of its orbital is on one Ti. The Ti's 6 bonds to O, of 2.03 Å, lengthen by between 0.01 and 0.16 Å.", "With the Fermi level at the valence-band top, the formation energy is 1.27 eV at a charge of 0. By these runs that charge is never stable.", "H₂ is taken as no richer than at 1000 K and 1 bar, and all else is at 0 K. Steam and hydrogen's other gaseous compounds are counted only as solids at 0 K, so in a crystal that hydrogen reduces easily the true formation energy is higher. With the Fermi level less than 2.42 eV above the valence-band top, or less than 0.09 eV below the conduction-band bottom, its energy is below zero, so it would form until it had pushed the Fermi level back."]}, "run_times": {"this_property": ["Our DFT code, r²SCAN single point (15 atoms, 4×4×4 k-mesh): 6 s on 4 vCPUs (AMD EPYC).", "Our DFT code, HSE06 single point with band energies (15 atoms, 3×3×3 k-mesh, bands at 1 k-point): 20 s on 16 vCPUs (AMD EPYC).", "Our DFT code, r²SCAN single point with band energies (15 atoms, 4×4×4 k-mesh, bands at 4 k-points): 7 s on 4 vCPUs (AMD EPYC).", "Our DFT code, r²SCAN DFPT Γ-point phonons, permittivity and Born charges with their ground state (15 atoms, 4×4×4 k-mesh, further k-points of its own for the field's response): 46 s on 16 vCPUs (AMD EPYC).", "pydefect, finite-size charge corrections, 16 runs: 2 to 3 s each on 4 vCPUs (AMD EPYC), summing to 40 s.", "Its runs, timed or not, include those on the perfect crystal, and any on an element, but not those behind its hull of competing phases."]}}